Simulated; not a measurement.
{"formula": "Ba2YCu2F11", "space_group": "P3_2", "property": "effective masses", "method": {"name": "r²SCAN without spin–orbit coupling or phonons, as the bare bands' conductivity masses, averaged over each edge's carriers at 300 K", "program": "The DFT code and BoltzTraP2 26.3.1"}, "notes": ["A carrier's mass is the harmonic mean over directions.", "The distance to the next band is the least at one k-point, among the states within 0.1 eV of the edge.", "A density-of-states mass is that of one band with both spins which would hold as many carriers.", "The moments are held in their order, which a real crystal may have lost at 300 K. Another order, even of nearly the same energy, can halve or double a heavy mass.", "Values are capped at 50 mₑ. A heavier mass is only rough, and the interpolation's noise can make it far too light.", "The remaining notes are on the crystal's structure and ground state.", "r²SCAN can choose the wrong magnetic order, or give one to a crystal that really has none."], "caution": "Some of these results are doubtful; see the notes after them.", "structure": {"cell": {"a": 7.73, "c": 13.413}, "sites": [["Ba", "3a", -0.0163, 0.127, 0], ["Ba", "3a", 0.516, 0.2141, 0.8009], ["Y", "3a", 0.2106, 0.5606, 0.2418], ["Cu", "3a", 0.0655, 0.4121, 0.7456], ["Cu", "3a", 0.3391, 0.2885, 0.5725], ["F", "3a", 0.0275, 0.2805, 0.3219], ["F", "3a", -0.0079, 0.3743, 0.1336], ["F", "3a", 0.058, 0.5287, 0.594], ["F", "3a", 0.0806, 0.1567, 0.521], ["F", "3a", 0.0716, 0.7794, 0.0414], ["F", "3a", 0.1206, 0.486, 0.9121], ["F", "3a", 0.3149, 0.6378, 0.4145], ["F", "3a", 0.2971, 0.1407, 0.1268], ["F", "3a", 0.3672, 0.3452, 0.945], ["F", "3a", 0.4603, 0.3726, 0.4382], ["F", "3a", 0.5924, 0.3568, 0.6206]], "relaxed_in": "r²SCAN", "starting_structure": "a calculated one from the Materials Project"}, "values": {"electron_mass_mₑ": "over 50", "electron_masses_by_direction_mₑ": {"in the ab plane": "over 50", "along c": "over 50"}, "electron_density_of_states_mass_mₑ": 20, "effective_density_of_conduction_states_at_300_K_per_cm3": 2.3e+21, "conduction_bottom_at": "M", "distance_to_the_next_conduction_band_of_its_spin_eV": 0.0, "distance_to_the_conduction_bottom_of_the_other_spin_eV": 0.09, "hole_mass_mₑ": "over 50", "hole_masses_by_direction_mₑ": {"in the ab plane": "over 50", "along c": "over 50"}, "hole_density_of_states_mass_mₑ": 14, "effective_density_of_valence_states_at_300_K_per_cm3": 1.4e+21, "valence_top_at": "Γ", "distance_to_the_next_valence_band_of_its_spin_eV": 0.0, "distance_to_the_valence_top_of_the_other_spin_eV": 0.1}, "ground_state": {"method": "r²SCAN", "program": "dft", "energy_above_hull_meV_per_atom": 56, "magnetic_order": "ferrimagnetic"}, "notes_on_the_results": {"notes": ["The conduction band comes within 0.02 eV of its bottom at Γ too.", "Electrons, whose edge lies at M: 360 mₑ in the ab plane and 370 along c, with a harmonic mean of 360. Their band comes within 0.02 eV of that edge at Γ, where the gap counts as direct. Their density-of-states mass, that of one band with both spins which would hold as many carriers as all their valleys do, is 20.2 mₑ. At the edge's own wavevector, the next band of its spin lies 0.02 eV higher. Among the states within 0.1 eV of the edge, that vertical distance falls to zero. The other spin's edge lies about 0.09 eV higher.", "Holes, whose edge lies at Γ: 290 mₑ in the ab plane and 52 along c, with a harmonic mean of 120. Their density-of-states mass, that of one band with both spins which would hold as many carriers as all their valleys do, is 14.3 mₑ. At the edge's own wavevector, the next band of its spin lies 0.07 eV lower. Among the states within 0.1 eV of the edge, that vertical distance falls to zero. The other spin's edge lies about 0.10 eV lower.", "The gap of these bands, 1.59 eV, is well under HSE06's, 4.91, but HSE06 can overstate the gaps of such compounds, so either may be the nearer.", "The interpolation failed our checks on a uniform k-mesh of 75 points, so these masses are from one of 243, with any finer points near the band edges.", "The remaining notes are on the crystal's structure and ground state.", "The crystal's relaxation moved far from the starting structure.", "Started from a learned potential's guess instead, DFT relaxes the crystal into another form, with space group P3_2 and 14.24 Å³ per atom, which is 5 meV per atom lower.", "Its opposed Cu moments are equal, as in an antiferromagnet, and it counts as ferrimagnetic only because no symmetry relates their sites.", "Without a U, the gap in r²SCAN of a compound with moments on an open d shell can be several times too narrow."], "on_the_method": {"known_error": "We have no test on magnets or on bands as narrow as its electrons' and holes', whose masses depend strongly on the functional, and whose real carriers often hop as small polarons."}}, "run_times": {"this_property": ["r²SCAN single point with band energies, 13 runs (48 atoms, 72 k-points, spin-polarised): from 59 s (bands at 1 k-point) to 6.4 min (bands at 88 k-points) on 16 vCPUs, summing to 41 min.", "BoltzTraP2, band interpolation and Boltzmann transport, 2 runs (48 atoms, 12 bands): 4 s (96 irreducible k-points) and 5 s (30 irreducible k-points) on 4 vCPUs (AMD EPYC).", "Together these used 11 vCPU-hours."]}}